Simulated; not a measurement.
{"fragment": "BH2N(C(CH3)(NCH3))(CH3)", "formula": "BC4H11N2", "face": "Ru(10-15)", "about": "Part of a network of reactions for the thermal atomic layer deposition of Ru on itself. The slab was cut from the crystal at rev-vdW-DF2's lattice (a = 2.711, c = 4.276 Å), and is 7.2 Å thick, with its lowest 50% of atoms held. It has narrow (0001) terraces, between steps of both close-packed sorts. In rev-vdW-DF2's tests of this slab with Cl, CO and an adatom, a finer k-mesh than the energies' moved an energy of adsorption by up to 0.01 eV (0.6%), a wider cell (where the site was the same) by 0.01 eV (0.6%), and more held layers by 0.13 eV (7.0%), where the percentages are of those energies' mean size.", "method": "Plane-wave PAW DFT. rev-vdW-DF2 made the structures and vibrations, from starts that learned potentials proposed, and r²SCAN+rVV10, optB88-vdW and RPBE are single points on those structures. optB88-vdW is close kin to rev-vdW-DF2, so their agreement shows little, and RPBE has no dispersion, so it binds large fragments too weakly. A star marks what is adsorbed. Each fragment is alone in its cell on a clean face, where a film that grows is crowded and rough. Energies are electronic, with no zero-point energy unless they say so. The slab is Ru80, with its lowest 40 atoms held, in a cell of 1.35 nm² by 25 Å, with a dipole correction. Its k-mesh is 2×2 shifted for structures and 3×3 for energies, which are extrapolated from a Gaussian smearing of 0.2 eV. Each energy had a search for lower electronic states. rev-vdW-DF2's also tested for a magnet, and the other methods have spin only where it found one. Free molecules and solids were relaxed in rev-vdW-DF2 too, in cells and meshes of their own, and each method has one cutoff for them and the slab. Atoms count as bonded within 1.22 times the sum of their covalent radii plus 0.1 Å, and hollows of different stacking aren't told apart. Wavenumbers are with the slab held still, so by the reduced mass the stretch of a bond to one of its atoms is too low, by up to about half where that atom is much the lighter.", "search": "The learned potential PET-MAD relaxed 112 starts, which were made by docking it at random sites. It then tried 96 changes to the lowest. Another learned potential relaxed 144 more starts. DFT relaxed 5 of the proposed structures.", "known_errors": ["Against 9 binding energies of H, O and small molecules on Ru, Rh and Ir, derived from measurements, the mean absolute error was 0.33 eV (29% of the mean size) in rev-vdW-DF2, 0.49 (43%) in r²SCAN+rVV10, 0.33 (29%) in optB88-vdW and 0.29 (25%) in RPBE. In rev-vdW-DF2, all of them were too strong. RPBE's error is mostly that of NH₃ and two alkanes, which it binds too weakly or not at all. In rev-vdW-DF2, 7 differences between them of over 0.2 eV (0.61 on average) were 25% off, and 100% had the right sign. So rev-vdW-DF2 missed our pass mark (0.2 eV and 25%, with differences under 50% off and 85% right in sign). Trends between faces are barely tested. No measured case had a halogen, a precursor or a large ligand, or was on Mo or a compound.", "A random 75 early fragments were searched again, about three times as hard and from another seed. In rev-vdW-DF2 that found a state over 0.1 eV lower (3% of a mean formation energy) in 6 of them, by at most 0.8 eV. The larger ones among them had had about 50 to 65 starts on PET-MAD, where later ones have 112."], "first_starts_that_became_something_else_on_PET-MAD": {"BHN(C(CH3)(NCH3))(CH3)* + H*": 11, "BN(C(CH3)(NCH3))(CH3)* + 2 H*": 4, "CH3CNCH3* + BH2NCH3*": 1, "cyclo[BH2N(CH3)C(CH3)N(CH3)]*": 1}, "adsorption_energy_eV": {"reaction": "BH2N(C(CH3)(NCH3))(CH3)(g) → BH2N(C(CH3)(NCH3))(CH3)*", "rev-vdW-DF2": -3.63, "r²SCAN+rVV10": -4.11, "optB88-vdW": -3.42, "RPBE": -1.53, "range": "2.58 eV, 81% of their mean size (0.69 eV without RPBE)", "signs": "agree"}, "formation_energy_eV": {"reaction": "BH3(g) + 2 NH3(g) + 4 CH4(g) → BH2N(C(CH3)(NCH3))(CH3)* + 7 H2(g)", "rev-vdW-DF2": -0.54, "r²SCAN+rVV10": -0.33, "optB88-vdW": -0.34, "RPBE": 2.52, "range": "3.06 eV, 328% of their mean size (0.21 eV without RPBE)", "signs": "differ, but only by RPBE's"}, "desorption": {"about": "Whole, by detailed balance with an ideal gas, assuming that every collision sticks with no barrier, on 15 sites a nm². It may react sooner. The adsorbate's atoms vibrate harmonically on a rigid slab, with imaginary modes and those under 50 cm⁻¹ raised to that, which understates the entropy of what is loosely bound.", "°C": [200, 300, 400], "rev-vdW-DF2_zero_point_change_on_adsorbing_eV": -0.07, "free_energy_of_adsorption_at_10_Pa_eV": {"rev-vdW-DF2": [-2.15, -1.83, -1.51], "r²SCAN+rVV10": [-2.64, -2.31, -1.99], "optB88-vdW": [-1.95, -1.63, -1.31], "RPBE": [-0.06, 0.26, 0.58]}, "log10_rate_constant_per_s": {"rev-vdW-DF2": [-19.0, -12.2, -7.5], "r²SCAN+rVV10": [-24.2, -16.5, -11.1], "optB88-vdW": [-16.9, -10.4, -6.0], "RPBE": [3.3, 6.2, 8.2], "range": [27.5, 22.7, 19.3], "range_without_RPBE": [7.3, 6.1, 5.1]}}, "in_rev-vdW-DF2": {"bonded": "B to 3 Ru; H to 1 Ru (×2); N to 1 Ru; C to 1 Ru; N to 2 Ru", "bonds_to_the_slab_Å": {"B1–Ru(s)": [2.24, 2.33, 2.48], "H2–Ru(s)": [1.74], "H3–Ru(s)": [1.96], "N4–Ru(s)": [2.17], "C9–Ru(s)": [2.12], "N14–Ru(s)": [2.08, 2.17]}, "own_bonds_Å": {"B1–H2": 1.35, "B1–H3": 1.31, "B1–N4": 1.55, "N4–C5": 1.47, "N4–C9": 1.49, "C9–C10": 1.51, "C9–N14": 1.41, "N14–C15": 1.47}, "bader_charge_e": -0.62, "bader_charges_e": {"B1": 1.2, "N4": -1.26, "C5": 0.29, "C9": 0.53, "C10": 0.02, "N14": -1.02, "C15": 0.32}, "work_function_eV": {"clean": 4.87, "with_it": 4.1}, "d_band_centre_of_the_bonded_atoms_when_clean_eV": -1.46, "largest_move_of_a_slab_atom_Å": 0.08, "wavenumbers_cm-1": "94 117 134 152 157 207 218 234 253 262 320 344 355 383 431 482 533 585 605 711 774 831 889 1002 1028 1035 1062 1070 1099 1103 1147 1165 1240 1351 1374 1392 1393 1403 1415 1422 1426 1432 1445 1628 1696 2859 2913 2917 2943 2985 2996 3000 3022 3034", "poses_and_their_eV_above_it_on_the_structures_mesh": [["B to 3 Ru; H to 1 Ru (×2); N to 1 Ru; C to 1 Ru; N to 2 Ru", 0.0], ["B to 3 Ru; H to 1 Ru; N to 1 Ru; C to 1 Ru; N to 2 Ru", 0.01], ["B to 3 Ru; H to 1 Ru (×2); N to 1 Ru (×2); C to 1 Ru", 0.22], ["B to 3 Ru; H to 1 Ru (×2); C to 1 Ru; N to 2 Ru", 0.31], ["B to 3 Ru; H to 1 Ru (×2); N to 1 Ru (×2)", 0.5]], "structure_Å": "B1 0.00 0.00 0.52; H2 -0.75 1.11 0.72; H3 1.05 0.40 1.20; N4 -0.74 -1.19 1.18; C5 0.00 -2.09 2.09; H6 0.97 -2.35 1.63; H7 -0.57 -3.03 2.22; H8 0.17 -1.61 3.06; C9 -2.12 -0.91 1.64; C10 -2.21 0.01 2.84; H11 -3.22 0.41 2.97; H12 -1.92 -0.52 3.77; H13 -1.53 0.86 2.70; N14 -3.02 -2.00 1.55; C15 -3.99 -2.24 2.62; H16 -4.56 -1.33 2.88; H17 -3.47 -2.61 3.52; H18 -4.70 -3.00 2.28; Ru(s) 0.99 -0.15 -1.59; Ru(s) -1.39 1.03 -0.91; Ru(s) -1.07 -1.73 -0.89; Ru(s) 2.36 1.33 0.06; Ru(s) -3.32 -0.60 -0.08; Ru(s) -3.04 -3.28 -0.10"}, "run_times": ["a search for a fragment's poses with the learned potential PET-MAD (98 atoms): 848 s on 16 vCPUs (AMD EPYC).", "relaxations with a learned potential, and not DFT (98 atoms): 19 s on one shared H100.", "rev-vdW-DF2 relaxation of a slab, 6 runs (80 to 98 atoms): 45 to 463 s each on 16 vCPUs (AMD EPYC, Intel Xeon).", "rev-vdW-DF2 single point on a slab, with a search for lower electronic states, 3 runs (80 to 98 atoms): 31 to 1,498 s each on 16 vCPUs (AMD EPYC, Intel Xeon).", "r²SCAN+rVV10 single point on a slab, with a search for lower electronic states, 2 runs (80 to 98 atoms): 170 to 295 s each on 16 vCPUs (AMD EPYC).", "optB88-vdW single point on a slab, with a search for lower electronic states, 2 runs (80 to 98 atoms): 45 to 178 s each on 16 vCPUs (AMD EPYC, Intel Xeon).", "RPBE single point on a slab, with a search for lower electronic states, 2 runs (80 to 98 atoms): 39 to 81 s each on 16 vCPUs (AMD EPYC).", "rev-vdW-DF2 force constants of an adsorbate by finite differences in the DFT code, 3 runs (98 atoms): 863 to 1,186 s each on 16 vCPUs (AMD EPYC)."]}